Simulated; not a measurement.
{"formula": "CaMgZn4", "space_group": "F-43m", "property": "orbital make-up of the electronic states", "method": {"name": "r²SCAN, with Löwdin's projections of the states", "program": "our DFT code", "known_error": "In our tests on 61 crystals, our DFT code and VASP agreed within 0.05 eV on a centre and 1 point on a share nine times in ten, but another choice of orbitals often changes a share by 10 to 60% of itself, and typically moves a centre by 0.1 eV, or by 0.3 for an early metal's d and 0.7 for a metal's p."}, "notes": ["Our DFT code projects the states on free atoms' orbitals, made orthogonal by Löwdin's method, and our own script averages over energy, so counts and shares are approximate.", "A shell's centre is the mean energy of the middle 80% of its filled states, over all its element's atoms, and its marks are the means around their 10% and 90% points. Its count includes its share of the bonds, so a formally empty shell has one too.", "In our tests against measurement (in arXiv:1505.05245 and arXiv:2007.11150), r²SCAN put the d states of Zn and Cd 1.6 to 3.2 eV too high.", "Energies are from the Fermi level, and states are counted down to −17 eV. A shell may have gaps between its marks, so its centre is a mean and needn't be a level. Weight in a distant band can pull a mark far out, and the centre too.", "Densities of states are of both spins, and are converged to about 5%, except beside narrow peaks and in dips. Those at the Fermi level are averaged over about 0.1 eV, so beside a steep edge they take in its tail.", "The empty d shell of Ca is projected on for the shares, and not for the counts.", "The d shell of Ca is wide enough to take in part of the neighbours' states, so its weight at the Fermi level can be too high."], "caution": "Some of these results are doubtful; see the notes after them.", "values": {"filled_shells": {"Zn 3d": {"electrons_per_atom": 10.0, "centre_eV": -7.67, "lower_mark_eV": -8.1, "upper_mark_eV": -7.3}}, "states_at_the_fermi_level_per_eV_per_atom": 0.34, "mean_states_per_eV_per_atom_in_ranges_from_the_fermi_level": {"−1.5 to 0 eV": 0.33, "−0.3 to 0 eV": 0.34, "0 to 0.3 eV": 0.35, "0 to 1.5 eV": 0.36}, "shares_at_the_fermi_level_percent": {"Ca 3d": 28, "Zn 3d": 1, "the rest": 71}, "states_at_the_fermi_level_per_eV_per_atom_of_its_element": {"Ca 3d": 0.57, "Zn 3d": 0.007}}, "structure": {"cell": {"a": 7.542}, "sites": [["Ca", "4a", 0, 0, 0], ["Mg", "4c", 0.25, 0.25, 0.25], ["Zn", "16e", 0.6253, 0.6253, 0.6253]], "relaxed_in": "r²SCAN", "starting_structure": "a calculated one from the Alexandria database"}, "ground_state": {"method": "r²SCAN", "program": "our DFT code", "energy_above_hull_meV_per_atom": 44, "magnetic_order": "none"}, "notes_on_the_results": {"notes": ["Within 1.5 eV of the Fermi level the density of states, per eV and atom and averaged over about 0.1 eV, is highest (0.63) at the upper end of that range. Within 1.5 eV of the Fermi level it is lowest (0.17) at −1.00 eV.", "The rest of the states lies in shells that aren't named, such as most elements' outer s, or in no orbital, as between the atoms. At the Fermi level it is so large that the named shells are a poor description. Most metals' empty p shells aren't projected on, so their neighbours' counts and shares take in part of that weight."]}, "run_times": {"this_property": ["Our DFT code, r²SCAN single point with density of states, 2 runs (6 atoms, 8×8×8 k-mesh, 15×15×15 k-mesh for the density of states): 23 s each on 4 vCPUs (AMD EPYC).", "Of these, the runs added for the analysis of the shells (methods run: r²SCAN) used 92 vCPU-seconds.", "Of these, the runs added for the analysis of the Fermi level (methods run: r²SCAN) used 92 vCPU-seconds.", "A calculation may also rest on runs that weren't added for it."]}}